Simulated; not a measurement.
{"formula": "CuS2F", "space_group": "C222_1", "property": "lattice thermal conductivity", "of": {"temperature_K": 300}, "method": {"name": "the phonons' Boltzmann equation with three-phonon, four-phonon and isotope scattering but none by electrons, and wave-like tunnelling between branches, on forces from r²SCAN+rVV10", "program": "The DFT code, phono3py 4.13 and FourPhonon 1.3, with our own scripts for the force constants", "known_error": "In our test on six metals, against the lattice's part in published calculations that have the electrons' scattering, three came within 15% and three were about 2 to 4 times too high, and four carbides and nitrides that we checked for their high values were 4 to 9 times too high."}, "notes": ["The crystal is taken as perfectly ordered, and any mixing of its elements on one kind of site, as in a solid solution, would usually lower the conductivity, and greatly if their masses differ widely.", "The conductivity is a mean over directions, for the perfect lattice as it is at 0 K, whether or not that survives to this temperature.", "The force constants were fitted to the forces in 178 randomly displaced supercells, without the long-range forces of Born charges, which need a gap.", "The strongest bonds set the cubic forces' share, which says little of a loosely held atom.", "The carriers' medians are weighted by the heat that each mode carries, and that of the free path needn't be the product of the other two. These medians follow whichever modes still carry the heat, so more scattering can raise them.", "The carriers' speed along a direction is only its part that way, and the figures that name no direction are of the mean.", "Branches are counted from the lowest at each wavevector.", "The phonons' mesh has 1,386 wavevectors, and a listed mode's share of the heat is that of all its equivalent wavevectors together. The modes nearest Γ also stand for the longer waves that the mesh misses, so their shares, and those of the lowest frequencies, depend on the mesh. The four-phonon rates are sampled at random, so the lifetime and share of a mode that is scattered mostly that way can be far off.", "Tunnelling between branches is in the conductivity, and is left out of the shares of the heat and of the medians.", "The heat capacity and the diffusivity too are the vibrations' alone.", "The supercells' electrons are smeared by 0.2 eV, which weakens any anomaly that comes from the Fermi surface.", "Wavevectors q are in the reciprocal axes of the conventional cell."], "caution": "Some of these results are doubtful; see the notes after them.", "values": {"conductivity_W_per_m_K": 1.5, "conductivity_by_axis_W_per_m_K": {"a": 2.1, "b": 0.75, "c": 1.7}, "isotopically_pure_conductivity_W_per_m_K": 1.5, "conductivity_in_100_nm_grains_W_per_m_K": 1.2, "conductivity_by_axis_within_one_100_nm_grain_W_per_m_K": {"a": 1.8, "b": 0.6, "c": 1.4}, "frequency_below_which_heat_is_carried_in_100_nm_grains_cm-1": {"50%": 78, "90%": 220}, "percent_of_heat_by_the_lowest_three_branches_in_100_nm_grains": 55, "lattice_thermal_diffusivity_mm2_per_s": 0.65, "isochoric_heat_capacity_MJ_per_m3_K": 2.31, "heat_carriers": {"median_free_path_nm": 6.6, "median_speed_km_per_s": 2.3, "median_lifetime_ps": 2.7, "percent_of_heat_capacity_that_carries_half_the_heat": 0.99}, "heat_carriers_along_the_best_direction": {"median_speed_km_per_s": 2.1, "median_lifetime_ps": 2.2, "percent_of_heat_capacity_that_carries_half_the_heat": 0.68}, "heat_carriers_along_the_worst_direction": {"median_speed_km_per_s": 1.6, "median_lifetime_ps": 4.5, "percent_of_heat_capacity_that_carries_half_the_heat": 0.25}, "frequency_below_which_heat_is_carried_cm-1": {"50%": 48, "90%": 192}, "percent_of_heat_by_frequency_cm-1": {"0 to 50": 51, "50 to 100": 19, "100 to 150": 15, "150 to 200": 6, "200 to 250": 3, "250 to 300": 5, "over 300": 2}, "percent_of_heat_by_branch": {"1": 23, "2": 22, "3": 18, "4": 6, "5": 6, "6": 5, "7 to 24": 21}, "modes_that_carry_the_most_heat": [{"branch": 3, "at": "q = (1/7, 1/9, 0)", "equivalent_wavevectors": 4, "frequency_cm-1": 48, "speed_km_per_s": 6.3, "lifetime_ps": 9.6, "percent_of_heat": 4.5}, {"branch": 3, "at": "q = (0, 0, 1/11)", "equivalent_wavevectors": 2, "frequency_cm-1": 29, "speed_km_per_s": 4.8, "lifetime_ps": 18, "percent_of_heat": 2.8}, {"branch": 1, "at": "q = (0, 1/9, 0)", "equivalent_wavevectors": 2, "frequency_cm-1": 13, "speed_km_per_s": 2.4, "lifetime_ps": 81, "percent_of_heat": 2.7}, {"branch": 2, "at": "q = (1/7, 0, 1/11)", "equivalent_wavevectors": 4, "frequency_cm-1": 26, "speed_km_per_s": 3.0, "lifetime_ps": 24, "percent_of_heat": 2.6}, {"branch": 1, "at": "q = (1/7, 0, 0)", "equivalent_wavevectors": 2, "frequency_cm-1": 15, "speed_km_per_s": 2.3, "lifetime_ps": 66, "percent_of_heat": 2.6}, {"branch": 2, "at": "q = (0, 1/9, 1/11)", "equivalent_wavevectors": 4, "frequency_cm-1": 24, "speed_km_per_s": 3.0, "lifetime_ps": 22, "percent_of_heat": 2.3}, {"branch": 2, "at": "q = (0, 0, 1/11)", "equivalent_wavevectors": 2, "frequency_cm-1": 20, "speed_km_per_s": 3.4, "lifetime_ps": 24, "percent_of_heat": 1.8}, {"branch": 2, "at": "q = (1/7, 0, 0)", "equivalent_wavevectors": 2, "frequency_cm-1": 22, "speed_km_per_s": 3.4, "lifetime_ps": 21, "percent_of_heat": 1.8}], "heat_capacity_weighted_anharmonic_linewidth_percent_of_frequency": 5.2, "that_linewidth_without_four_phonon_scattering_percent": 2.5, "cubic_forces_at_classical_thermal_displacements_percent_of_harmonic": 19, "four_phonon_percent_of_heat_carrying_phonons_scattering": 31, "tunnelling_percent_of_conductivity": 13}, "structure": {"cell": {"a": 7.384, "b": 6.614, "c": 5.152}, "sites": [["Cu", "4a", 0.1818, 0, 0], ["S", "8c", 0.1278, 0.3584, 0.7884], ["F", "4b", 0, 0.0987, 0.25]], "relaxed_in": "r²SCAN+rVV10", "starting_structure": "a calculated one from the Alexandria database"}, "ground_state": {"method": "r²SCAN+rVV10", "program": "dft", "energy_above_hull_meV_per_atom": 36, "magnetic_order": "none"}, "notes_on_the_results": {"notes": ["In r²SCAN+rVV10 the crystal has no gap, or one of under 0.1 eV. Heat that electrons carry, which is most of a good metal's, is left out, and so is their scattering of phonons. In our test, InAs, InSb and black phosphorus, whose calculated gaps are under 0.1 eV, came within 13% of their measured conductivities. Cu, TiC and θ-TaN came within 15% of the lattice's part in published calculations that have that scattering, but W was 4 times as high. Al was about 2 to 3.5 times as high as published even without it. TiN, HfN, TaC and NbC, which were checked for their high values, were 4 to 9 times as high as published lattice parts.", "The conductivity would be 79% higher without four-phonon scattering, and unchanged in the relaxation-time approximation. The rise without four-phonon scattering is more than those collisions' share suggests, partly since it rests on modes with little other scattering, which are sampled coarsely.", "Our own correction for the longest sound waves, which phono3py's mesh samples poorly, gives 11% of the conductivity.", "The grains' walls are taken to scatter every phonon. The conductivity in grains includes 0.20 W/(m K) of tunnelling, which was calculated again with the walls' scattering added to the modes' widths. The values by axis within one grain include tunnelling.", "Tunnelling isn't calculated again for the mean values without four-phonon scattering and with one isotope of each element, but is held at 0.20 W/(m K).", "By the fitted force constants, the lowest optical mode at Γ is 62 cm⁻¹, moving the atoms mostly along b, with 92% of its kinetic energy on Cu; and the lowest mode of the waves that double the cell, at q = (0, 0, 1/2), is 59 cm⁻¹, moving the atoms mostly along b, with 83% of its kinetic energy on Cu and 14% on S. A mode can be low because its atoms are heavy, so these shares needn't show which atom is held most loosely.", "At 300 K its phonons are strongly damped. Heat then also shifts their frequencies, which is left out, and can change the value by a third or more.", "A separate calculation of its harmonic spectrum, by frozen waves, found no imaginary mode at its own wavevectors.", "The remaining notes are on the crystal's structure and ground state.", "The crystal's strongest bonds, judged by their lengths, formed layers before its relaxation, and now form a three-dimensional network."]}, "run_times": {"this_property": ["Drawing of randomly displaced supercells: 1 s on 4 vCPUs (AMD EPYC).", "r²SCAN+rVV10 single point, 182 runs: from 8 s (24 atoms, 48 k-points) to 44 s (40 atoms, 80 k-points) on 16 vCPUs (AMD EPYC), summing to 49 min.", "phono3py and FourPhonon, phonon Boltzmann transport with three-phonon scattering and randomly sampled four-phonon processes, after a fit of force constants to given forces (8 atoms, 1,386 three-phonon q-points): 5.3 min on 16 vCPUs (Intel Xeon).", "Together these used 15 vCPU-hours."]}}